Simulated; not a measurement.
{"formula": "SrGa4O7", "space_group": "Pmn2_1", "property": "Raman spectrum", "method": {"name": "harmonic modes at Γ, from force constants, Born charges and Raman tensors by perturbation theory in r²SCAN, with Placzek's formula for a powder's areas at 532 nm and 300 K, off resonance", "program": "The DFT code, with our own scripts for the modes, their symmetries and their areas", "known_error": "In our tests on 40 insulators, half of 110 measured Raman lines were met within 1.4%, and nine in ten within 7%; the line of largest area was the one that is measured strongest in 8 of 10 crystals (whose spectra we took from memory), and no efficiency was set against a measured one."}, "notes": ["Strongest means of largest area. Widths aren't calculated, and a narrow line may stand taller.", "Only a few kinds of bond are examined in naming a mode's motion, so it may also stretch others.", "Stability away from Γ wasn't calculated.", "The remaining notes are on the crystal's structure and ground state.", "The gap in r²SCAN is typically 20 to 30% too narrow, by our tests."], "values": {"lines_allowed_by_symmetry": 69, "strongest_line_cm-1": 327, "strongest_line_percent_of_area": 22, "strongest_line_efficiency_1e-9_per_cm_per_sr": 66, "total_efficiency_1e-9_per_cm_per_sr": 300, "lines": [{"frequency_cm-1": 47, "symmetry": "B1", "area_percent_of_strongest": null, "kinetic_energy_and_motion": "Ga 68%, O 28%"}, {"frequency_cm-1": 51, "symmetry": "A2", "area_percent_of_strongest": 2, "kinetic_energy_and_motion": "Ga 67%, O 27%"}, {"frequency_cm-1": 53, "symmetry": "A1", "area_percent_of_strongest": 9, "kinetic_energy_and_motion": "Sr 88%"}, {"frequency_cm-1": 60, "symmetry": "B2", "area_percent_of_strongest": 5, "kinetic_energy_and_motion": "Sr 89%"}, {"frequency_cm-1": 82, "symmetry": "B1", "area_percent_of_strongest": 8, "kinetic_energy_and_motion": "Sr 72%, Ga 16%"}, {"frequency_cm-1": 84, "symmetry": "B2", "area_percent_of_strongest": 7, "kinetic_energy_and_motion": "Sr 48%, Ga 37%, O 15%"}, {"frequency_cm-1": 93, "symmetry": "A1", "area_percent_of_strongest": 17, "kinetic_energy_and_motion": "Sr 39%, Ga 39%, O 21%"}, {"frequency_cm-1": 111, "symmetry": "A2", "area_percent_of_strongest": 11, "kinetic_energy_and_motion": "Sr 53%, Ga 25%, O 23%"}, {"frequency_cm-1": 114, "symmetry": "B2", "area_percent_of_strongest": "<1", "kinetic_energy_and_motion": "Ga 60%, O 40%"}, {"frequency_cm-1": 115, "symmetry": "A2", "area_percent_of_strongest": 2, "kinetic_energy_and_motion": "Ga 47%, Sr 36%, O 18%"}, {"frequency_cm-1": 129, "symmetry": "A1", "area_percent_of_strongest": 18, "kinetic_energy_and_motion": "O 39%, Sr 34%, Ga 27%"}, {"frequency_cm-1": 129, "symmetry": "A2", "area_percent_of_strongest": "<1", "kinetic_energy_and_motion": "Ga 58%, O 39%"}, {"frequency_cm-1": 138, "symmetry": "B1", "area_percent_of_strongest": 7, "kinetic_energy_and_motion": "Ga 72%, O 27%"}, {"frequency_cm-1": 144, "symmetry": "A1", "area_percent_of_strongest": 7, "kinetic_energy_and_motion": "Ga 56%, O 42%"}, {"frequency_cm-1": 150, "symmetry": "A2", "area_percent_of_strongest": 1, "kinetic_energy_and_motion": "Ga 73%, O 26%"}, {"frequency_cm-1": 154, "symmetry": "B2", "area_percent_of_strongest": "<1", "kinetic_energy_and_motion": "O 46%, Ga 29%, Sr 24%"}, {"frequency_cm-1": 165, "symmetry": "B2", "area_percent_of_strongest": "<1", "kinetic_energy_and_motion": "O 64%, Ga 27%"}, {"frequency_cm-1": 168, "symmetry": "A1", "area_percent_of_strongest": 45, "kinetic_energy_and_motion": "O 57%, Ga 36%"}, {"frequency_cm-1": 172, "symmetry": "B1", "area_percent_of_strongest": 6, "kinetic_energy_and_motion": "O 72%, Ga 28%"}, {"frequency_cm-1": 179, "symmetry": "A2", "area_percent_of_strongest": 6, "kinetic_energy_and_motion": "O 56%, Ga 42%"}, {"frequency_cm-1": 203, "symmetry": "A1", "area_percent_of_strongest": 5, "kinetic_energy_and_motion": "Ga 64%, O 33%"}, {"frequency_cm-1": 208, "symmetry": "A1", "area_percent_of_strongest": 4, "kinetic_energy_and_motion": "O 67%, Ga 32%"}, {"frequency_cm-1": 211, "symmetry": "B1", "area_percent_of_strongest": 1, "kinetic_energy_and_motion": "Ga 57%, O 43%"}, {"frequency_cm-1": 213, "symmetry": "B2", "area_percent_of_strongest": 2, "kinetic_energy_and_motion": "Ga 51%, O 47%"}, {"frequency_cm-1": 213, "symmetry": "A2", "area_percent_of_strongest": "<1", "kinetic_energy_and_motion": "Ga 75%, O 25%"}, {"frequency_cm-1": 226, "symmetry": "A2", "area_percent_of_strongest": "<1", "kinetic_energy_and_motion": "O 61%, Ga 39%"}, {"frequency_cm-1": 227, "symmetry": "B2", "area_percent_of_strongest": 2, "kinetic_energy_and_motion": "O 71%, Ga 28%"}, {"frequency_cm-1": 232, "symmetry": "B1", "area_percent_of_strongest": "<1", "kinetic_energy_and_motion": "O 58%, Ga 39%"}, {"frequency_cm-1": 245, "symmetry": "A1", "area_percent_of_strongest": 3, "kinetic_energy_and_motion": "Ga 62%, O 36%"}, {"frequency_cm-1": 249, "symmetry": "B1", "area_percent_of_strongest": "<1", "kinetic_energy_and_motion": "Ga 73%, O 27%"}, {"frequency_cm-1": 254, "symmetry": "A1", "area_percent_of_strongest": 2, "kinetic_energy_and_motion": "O 60%, Ga 38%"}, {"frequency_cm-1": 272, "symmetry": "B2", "area_percent_of_strongest": "<1", "kinetic_energy_and_motion": "Ga 64%, O 35%"}, {"frequency_cm-1": 276, "symmetry": "B1", "area_percent_of_strongest": "<1", "kinetic_energy_and_motion": "Ga 62%, O 38%"}, {"frequency_cm-1": 281, "symmetry": "B2", "area_percent_of_strongest": "<1", "kinetic_energy_and_motion": "O 59%, Ga 38%"}, {"frequency_cm-1": 291, "symmetry": "B2", "area_percent_of_strongest": 1, "kinetic_energy_and_motion": "Ga 71%, O 24%"}, {"frequency_cm-1": 294, "symmetry": "A2", "area_percent_of_strongest": 2, "kinetic_energy_and_motion": "Ga 60%, O 40%"}, {"frequency_cm-1": 307, "symmetry": "A1", "area_percent_of_strongest": 13, "kinetic_energy_and_motion": "Ga 55%, O 43%"}, {"frequency_cm-1": 315, "symmetry": "A2", "area_percent_of_strongest": "<1", "kinetic_energy_and_motion": "O 75%, Ga 25%"}, {"frequency_cm-1": 327, "symmetry": "A1", "area_percent_of_strongest": 100, "kinetic_energy_and_motion": "O 68%, Ga 30%"}, {"frequency_cm-1": 369, "symmetry": "B1", "area_percent_of_strongest": "<1", "kinetic_energy_and_motion": "O 59%, Ga 40%"}, {"frequency_cm-1": 377, "symmetry": "B2", "area_percent_of_strongest": "<1", "kinetic_energy_and_motion": "O 60%, Ga 40%"}, {"frequency_cm-1": 497, "symmetry": "B1", "area_percent_of_strongest": 1, "kinetic_energy_and_motion": "O 82%, Ga 18%; stretches Ga–O"}, {"frequency_cm-1": 508, "symmetry": "B2", "area_percent_of_strongest": "<1", "kinetic_energy_and_motion": "O 81%, Ga 19%; stretches Ga–O"}, {"frequency_cm-1": 515, "symmetry": "A2", "area_percent_of_strongest": "<1", "kinetic_energy_and_motion": "O 74%, Ga 26%; stretches Ga–O"}, {"frequency_cm-1": 521, "symmetry": "A1", "area_percent_of_strongest": 44, "kinetic_energy_and_motion": "O 79%, Ga 21%; stretches Ga–O"}, {"frequency_cm-1": 521, "symmetry": "B1", "area_percent_of_strongest": 13, "kinetic_energy_and_motion": "O 75%, Ga 25%; stretches Ga–O"}, {"frequency_cm-1": 533, "symmetry": "A2", "area_percent_of_strongest": "<1", "kinetic_energy_and_motion": "O 82%, Ga 17%; stretches Ga–O"}, {"frequency_cm-1": 538, "symmetry": "A1", "area_percent_of_strongest": 42, "kinetic_energy_and_motion": "O 76%, Ga 24%; stretches Ga–O"}, {"frequency_cm-1": 559, "symmetry": "B2", "area_percent_of_strongest": 6, "kinetic_energy_and_motion": "O 79%, Ga 21%; stretches Ga–O"}, {"frequency_cm-1": 577, "symmetry": "A1", "area_percent_of_strongest": 26, "kinetic_energy_and_motion": "O 87%; stretches Ga–O"}, {"frequency_cm-1": 582, "symmetry": "B2", "area_percent_of_strongest": 7, "kinetic_energy_and_motion": "O 88%; stretches Ga–O"}, {"frequency_cm-1": 587, "symmetry": "B1", "area_percent_of_strongest": 2, "kinetic_energy_and_motion": "O 89%; stretches Ga–O"}, {"frequency_cm-1": 601, "symmetry": "A2", "area_percent_of_strongest": "<1", "kinetic_energy_and_motion": "O 89%; stretches Ga–O"}, {"frequency_cm-1": 603, "symmetry": "B2", "area_percent_of_strongest": "<1", "kinetic_energy_and_motion": "O 88%; stretches Ga–O"}, {"frequency_cm-1": 608, "symmetry": "A1", "area_percent_of_strongest": 2, "kinetic_energy_and_motion": "O 88%; stretches Ga–O"}, {"frequency_cm-1": 614, "symmetry": "A2", "area_percent_of_strongest": "<1", "kinetic_energy_and_motion": "O 92%; stretches Ga–O"}, {"frequency_cm-1": 620, "symmetry": "A1", "area_percent_of_strongest": 4, "kinetic_energy_and_motion": "O 92%; stretches Ga–O"}, {"frequency_cm-1": 651, "symmetry": "B1", "area_percent_of_strongest": "<1", "kinetic_energy_and_motion": "O 94%; stretches Ga–O"}, {"frequency_cm-1": 661, "symmetry": "B2", "area_percent_of_strongest": "<1", "kinetic_energy_and_motion": "O 93%; stretches Ga–O"}, {"frequency_cm-1": 714, "symmetry": "B1", "area_percent_of_strongest": "<1", "kinetic_energy_and_motion": "O 87%; stretches Ga–O"}, {"frequency_cm-1": 718, "symmetry": "A2", "area_percent_of_strongest": 1, "kinetic_energy_and_motion": "O 87%; stretches Ga–O"}, {"frequency_cm-1": 723, "symmetry": "A1", "area_percent_of_strongest": "<1", "kinetic_energy_and_motion": "O 87%; stretches Ga–O"}, {"frequency_cm-1": 734, "symmetry": "B1", "area_percent_of_strongest": "<1", "kinetic_energy_and_motion": "O 95%; stretches Ga–O"}, {"frequency_cm-1": 735, "symmetry": "B2", "area_percent_of_strongest": "<1", "kinetic_energy_and_motion": "O 95%; stretches Ga–O"}, {"frequency_cm-1": 744, "symmetry": "A2", "area_percent_of_strongest": "<1", "kinetic_energy_and_motion": "O 98%; stretches Ga–O"}, {"frequency_cm-1": 750, "symmetry": "A1", "area_percent_of_strongest": 3, "kinetic_energy_and_motion": "O 97%; stretches Ga–O"}, {"frequency_cm-1": 777, "symmetry": "B1", "area_percent_of_strongest": "<1", "kinetic_energy_and_motion": "O 91%; stretches Ga–O"}, {"frequency_cm-1": 785, "symmetry": "A2", "area_percent_of_strongest": 2, "kinetic_energy_and_motion": "O 88%; stretches Ga–O"}, {"frequency_cm-1": 786, "symmetry": "B2", "area_percent_of_strongest": "<1", "kinetic_energy_and_motion": "O 85%, Ga 15%; stretches Ga–O"}], "optical_modes_by_where_symmetry_allows_them": {"Raman": "17A2", "Raman and infrared": "18A1 + 16B1 + 18B2"}, "mean_electronic_permittivity": 3.16}, "structure": {"cell": {"a": 13.11, "b": 5.213, "c": 4.961}, "sites": [["Sr", "2a", 0, 0.1319, 0], ["Ga", "4b", 0.1172, 0.6696, 0.4585], ["Ga", "4b", 0.2486, 0.1816, 0.4442], ["O", "2a", 0, 0.8133, 0.3396], ["O", "4b", 0.1253, 0.7394, 0.8201], ["O", "4b", 0.1277, 0.3323, 0.3628], ["O", "4b", 0.2316, 0.8429, 0.317]], "relaxed_in": "r²SCAN", "starting_structure": "a calculated one from the Alexandria database"}, "ground_state": {"method": "r²SCAN", "program": "dft", "energy_above_hull_meV_per_atom": 67, "magnetic_order": "none"}, "notes_on_the_results": {"notes": ["Its lines under 50 cm⁻¹ aren't counted among the strongest, in the shares or in the efficiencies. They lie close to the laser's own line, and their areas go nearly as the inverse square of an unsure frequency. As calculated, and in percent of the strongest line above 50 cm⁻¹, the area is 4 at 47 cm⁻¹.", "In the vibration at 327 cm⁻¹, with the largest move of an atom taken as 0.1 Å, the first-order changes of length include −0.01 to +0.04 Å for Ga–O (1.81 to 1.89 Å long, and changing most at 1.87) and −0.05 to −0.01 Å for Sr–O (2.37 to 2.77 Å long, and changing most at 2.37).", "For the three strongest lines above 50 cm⁻¹, the sites with at least 15% of the kinetic energy are: O4 (58%) and Ga1 (26%) in the A1 line at 327 cm⁻¹; O2 (48%) and Ga1 (22%) in the A1 line at 168 cm⁻¹; O2 (65%) in the A1 line at 521 cm⁻¹. An element's sites are numbered in the structure's order.", "Polar modes are given at their transverse frequencies, with only the Raman area that is scattered within about 15 cm⁻¹ of those. Their longitudinal and oblique waves scatter at other frequencies, up to 792 cm⁻¹, and are left out of the lines, the total and the shares.", "The remaining notes are on the crystal's structure and ground state.", "Another structure of this formula, a measured one (COD 2002229) in space group C2/c, lies 63 meV per atom below the crystal."]}, "run_times": {"this_property": ["r²SCAN DFPT Γ-point phonons, permittivity and Born charges with their ground state (24 atoms, 32 k-points, further k-points of its own for the field's response): 85 s on 16 vCPUs (AMD EPYC).", "r²SCAN DFPT Raman tensors and χ⁽²⁾ with their ground state (24 atoms, 24 k-points, 50-point k-mesh for the density and further k-points of its own for the field's response): 3.6 min on 16 vCPUs (Intel Xeon).", "Together these used 80 vCPU-minutes."]}}